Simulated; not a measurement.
{"formula": "ZrNi2Ga5", "space_group": "I4/mmm", "property": "electric field gradients and quadrupole couplings", "method": {"name": "r²SCAN", "program": "our DFT code", "known_error": "In our tests on 74 crystals, 83 quadrupole couplings of various elements lay typically 10% from the measured ones, and within 25% four times in five, though small ones can be far off."}, "notes": ["The gradients are for atoms at rest. Vzz is the tensor's principal value of largest size. A coupling is the size of eQVzz/h, for the isotope's tabulated quadrupole moment Q (Stone, IAEA, INDC(NDS)-0833, 2021). A site's number counts its element's sites in the structure's order.", "The gradient at Ni is less sure than the known error says. In our repeats of gradients over 0.3 × 10²¹ V/m² that passed our other checks, our DFT code's and VASP's sizes differed by over a quarter at 17 of 48 sites of Ni and 12 of 44 of Ir, against 4% of all others."], "caution": "Some of these results are doubtful; see the notes after them.", "structure": {"cell": {"a": 3.982, "c": 14.628}, "sites": [["Zr", "2a", 0, 0, 0], ["Ni", "4e", 0, 0, 0.2371], ["Ga", "2b", 0, 0, 0.5], ["Ga", "8g", 0, 0.5, 0.1472]], "relaxed_in": "r²SCAN", "starting_structure": "a calculated one from the Alexandria database"}, "values": {"sites": {"Zr": {"Vzz_1e21_V_per_m2": -0.35, "asymmetry": 0.0, "isotope": "91Zr", "quadrupole_coupling_size_MHz": 1.48, "highest_NQR_line_MHz": 0.445}, "Ni": {"Vzz_1e21_V_per_m2": -0.24, "asymmetry": 0.0, "isotope": "61Ni", "quadrupole_coupling_size_MHz": 0.937, "highest_NQR_line_MHz": 0.468}, "Ga1": {"Vzz_1e21_V_per_m2": 9.35, "asymmetry": 0.0, "Vzz_axis": "along c", "isotope": "69Ga", "quadrupole_coupling_size_MHz": 38.7, "highest_NQR_line_MHz": 19.3}, "Ga2": {"Vzz_1e21_V_per_m2": 5.92, "asymmetry": 0.44, "Vzz_axis": "at right angles to c", "isotope": "69Ga", "quadrupole_coupling_size_MHz": 24.5, "highest_NQR_line_MHz": 12.6}}}, "ground_state": {"method": "r²SCAN", "program": "our DFT code", "energy_above_hull_meV_per_atom": 40, "magnetic_order": "none"}, "notes_on_the_results": {"notes": ["By Löwdin's projections, Ga1's p orbital along the axis of Vzz holds 0.55 electrons, and the two across it 0.75 each on average; Ga2's p orbital along the axis of Vzz holds 0.70 electrons, and the two across it 0.80 each on average. These counts move charge from anions to cations, so they compare only between sites with like neighbours, and to about 0.03 electron. In our tests an imbalance of under 0.2 electron followed the gradient poorly.", "At Zr and Ni, a coarser mesh of k-points may change the gradient by up to a quarter, or by 0.04 × 10²¹ V/m² where it is small."]}, "run_times": {"this_property": ["Our DFT code, r²SCAN single point with electric field gradients (8 atoms, 3,456 k-points): 19 s on 16 vCPUs (AMD EPYC).", "Our DFT code, r²SCAN single point with electric field gradients (8 atoms, 1,728 k-points): 33 s on 4 vCPUs (AMD EPYC).", "Our DFT code, r²SCAN single point (8 atoms, 800 k-points): 23 s on 4 vCPUs (AMD EPYC).", "Together these used 8.8 vCPU-minutes."]}}